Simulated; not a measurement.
{"formula": "LaPd4P2", "space_group": "P4_2/mnm", "property": "optical response and colour of a metal", "method": {"name": "r²SCAN", "program": "dft", "known_error": "In our tests on 21 metals, its reflectance near 633 nm missed the measured one by 4 percentage points in the median, but by 19 to 28 in copper, TiN and AuAl₂, and in an earlier test by 38 in VN."}, "notes": ["The spectrum is that of independent particles, without local fields or spin–orbit coupling. The free electrons' damping isn't calculated, but taken as 0.1 eV. The transitions between bands are smeared by 0.1 eV, and their lifetimes, which would smooth peaks and dips, are left out.", "A reflectance is a flat surface's at normal incidence, and the colour is that of its mirror reflection in daylight. They and ε are means over polarisations. The film is free-standing and has that mean ε, and the sunlight is AM1.5G. The sphere is far smaller than the wavelength, and a value for a range is a mean over photon energy. The dip is the lowest clear local minimum from 390 to 750 nm, and its place is only rough.", "r²SCAN misplaces the f levels of La, so the transitions from or to them are unreliable.", "The lowest plasmon is taken as the first energy at which ε₁ rises through zero with an ε₂ under 2, or under 5 if that zero is sharp. The strongest peak of energy loss can lie far higher. Over 8 eV ε₁ often grazes zero, so the plasmon can be many eV wide, and another zero could have counted. Its energy hasn't been tested against measurement."], "caution": "The crystal's structure or ground state is in some doubt; see the notes after the results.", "structure": {"cell": {"a": 7.836, "c": 3.817}, "sites": [["La", "2a", 0, 0, 0], ["Pd", "8i", 0.1622, 0.5918, 0], ["P", "4f", 0.2795, 0.2795, 0]], "relaxed_in": "r²SCAN", "starting_structure": "a calculated one from the Alexandria database"}, "values": {"unscreened_plasma_energy_of_free_electrons_eV": 3.36, "least_unscreened_plasma_energy_over_polarisations_eV": 2.84, "polarisation_of_plasmon_and_onset": "along c", "lowest_plasmon_eV": 15.5, "interband_onset_eV": null, "reflectance_percent": {"450 nm": 48, "550 nm": 47, "633 nm": 50, "650 nm": 52}, "permittivity_at_633_nm": {"ε1": -0.6, "ε2": 14}, "dip_in_reflectance": {"wavelength_nm": 520, "reflectance_percent": 46}, "interband_ε2": {"0.5 eV": 46, "0.75 eV": 34, "1 eV": 32, "1.25 eV": 23, "1.5 eV": 19, "2 eV": 14, "3 eV": 10, "5 eV": 7.0}, "plasmonic_quality_−ε1/ε2_at_633_nm": 0.04, "colour_CIELAB": {"L*": 75, "a*": 3, "b*": 0, "C*": 3}, "sunlight_absorbed_by_an_opaque_piece_percent": 45, "daylight_through_a_10_nm_film_percent": 31, "width_of_hyperbolic_range_eV": 0.0, "absorption_of_a_small_sphere_in_water_um2_per_um3": {"400 to 700 nm": 19, "700 to 1350 nm": 6.2}, "mean_interband_ε2_from_800_to_2500_nm": 30}, "ground_state": {"method": "r²SCAN", "program": "dft", "energy_above_hull_meV_per_atom": 56, "magnetic_order": "none"}, "notes_on_the_results": {"notes": ["The free electrons' plasma energy is 3.36 eV (2.8 across c and 4.2 along c). The plasmon is given for light polarised along c, where the crystal conducts best. That polarisation's ε₁ first rises through zero at 3.54 eV, but with an ε₂ of 7.8 that is too damped to count as a plasmon. The lowest zero that is sharp, or has little loss, is the plasmon at 15.50 eV.", "For light polarised along c, the ε₂ of the transitions between bands is already over 1 at 0.3 eV, the lowest energy that is looked at, so no onset is given. A clear window, in which it stays under 1 just above the plasmon, is looked for only where the plasmon lies under 5 eV.", "At 633 nm, by axis, ε is 3.2 + 14i across c and −8.2 + 14i along c. Depending on the polarisation, it reflects 44% across c and 62% along c, a contrast of 18 points.", "The absorption of a small sphere of it in water has no strong, clear peak between 0.5 and 5 eV, but rises to 56 μm² per μm³ by 5 eV. The sphere's plasmon needs ε₁ near −3.5 and a small ε₂.", "From 1.34 eV to 2.59 eV, ε₁ is negative for one polarisation and positive for another, and that is the widest of several such stretches. But to count as hyperbolic it has to be larger in size than ε₂ in both, and no such range is 0.05 eV wide. Within that stretch it comes nearest at 2.04 eV, where ε is 4.4 + 15i across c and −6.2 + 12i along c.", "The remaining notes are on the crystal's structure and ground state.", "The crystal lies 56 meV per atom above another structure of this formula, one built by analogy with a form of CePt₄P₂, in space group Pnma."]}, "run_times": {"this_property": ["r²SCAN single point with independent-particle optics (14 atoms, 252 k-points, 63-point k-mesh for the optics, 230 bands, k·p interpolation between the k-points): 2.5 min on 4 vCPUs (AMD EPYC)."]}}